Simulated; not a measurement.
{"formula": "CdCN3H6I3", "space_group": "Cc", "property": "Seebeck coefficient against doping and temperature", "of": {"carriers": "holes"}, "method": {"name": "Boltzmann equation at a constant relaxation time, on r²SCAN's bands with spin–orbit coupling and without rVV10", "program": "The DFT code and BoltzTraP2 26.3.1", "known_error": "In our only tests with gaps over 1 eV in r²SCAN, on three oxides and TiCoSb, whose gaps reach 2.2 eV, it fell short of all 14 measured coefficients, typically by a third. Our checks add no k-points between the lines that a note describes, so a value can occasionally be off by several times what they show, above all where many bands cross near an edge, as in a supercell."}, "notes": ["Each mass is that of one parabolic band with as many holes and the same conductivity or Seebeck coefficient.", "The values without an axis are for grains of all orientations side by side. In so low a symmetry the axes are the conductivity's principal ones, which are found anew at each doping and temperature.", "While one sign of carrier conducts, the coefficient depends on how the relaxation time changes with energy, and not on its length. The second set of values has scattering in proportion to the density of states, which in doped crystals missed measurements by more, nearly always falling short, and sometimes had the wrong sign.", "The highest power factor is sought among the dopings of 10¹⁷ to 10²¹ per cm³ that give the coefficient the carriers' own sign, and leave the Fermi level within 0.5 eV of the gap.", "Doping only moves the Fermi level in the static crystal's bands, which is crude at 10²¹ per cm³. Phonon drag and polarons are left out, and whether the crystal can be so doped or so heated isn't calculated.", "The remaining notes are on the crystal's structure and ground state.", "The gap in r²SCAN+rVV10 is typically 20 to 30% too narrow, by our tests.", "With spin–orbit coupling a gap in r²SCAN+rVV10 is usually too narrow, so it needn't be nearer the real one than the gap without."], "structure": {"cell": {"a": 8.247, "b": 16.188, "c": 8.092, "beta": 106.2}, "sites": [["Cd", "4a", 0, 0.0463, 0], ["C", "4a", 0.0376, 0.3182, 0.5825], ["N", "4a", 0.0177, 0.355, 0.431], ["N", "4a", 0.0175, 0.3611, 0.7153], ["N", "4a", 0.082, 0.2391, 0.6022], ["H", "4a", 0.0162, 0.331, 0.8244], ["H", "4a", 0.0224, 0.3215, 0.327], ["H", "4a", 0.0939, 0.2109, 0.7161], ["H", "4a", 0.11, 0.2065, 0.5075], ["H", "4a", 0.4624, 0.0825, 0.1946], ["H", "4a", 0.4701, 0.0871, 0.9118], ["I", "4a", 0.0559, 0.2121, 0.0782], ["I", "4a", 0.2828, 0.0477, 0.5056], ["I", "4a", 0.295, 0.4504, 0.1498]], "relaxed_in": "r²SCAN+rVV10", "starting_structure": "a calculated one from the Materials Project"}, "values": {"net_doping_per_cm3": [1e+18, 1e+19, 1e+20, 1e+21], "seebeck_coefficient_microvolt_per_K": {"300 K": [598, 402, 223, 76], "600 K": [694, 496, 300, 109], "900 K": [730, 531, 333, 136]}, "seebeck_coefficient_with_scattering_by_density_of_states_microvolt_per_K": {"300 K": [495, 299, 122, 61], "600 K": [622, 425, 234, 79], "900 K": [680, 482, 286, 102]}, "seebeck_coefficient_by_axis_microvolt_per_K": {"best conducting": {"300 K": [567, 370, 204, 86], "600 K": [714, 515, 317, 110], "900 K": [734, 535, 336, 130]}, "second": {"300 K": [648, 451, 252, 58], "600 K": [671, 473, 278, 102], "900 K": [721, 522, 325, 138]}, "third": {"300 K": [566, 371, 193, 69], "600 K": [686, 488, 294, 125], "900 K": [741, 543, 346, 161]}}, "conductivity_over_relaxation_time_1e18_per_ohm_m_s": {"300 K": [0.013, 0.13, 1.2, 8.6], "600 K": [0.009, 0.09, 0.87, 6.9], "900 K": [0.0068, 0.067, 0.66, 5.5]}, "conductivity_over_relaxation_time_by_axis_1e18_per_ohm_m_s": {"best conducting": {"300 K": [0.02, 0.2, 1.7, 16], "600 K": [0.014, 0.14, 1.4, 12], "900 K": [0.011, 0.11, 1.1, 9.2]}, "second": {"300 K": [0.015, 0.15, 1.5, 8.0], "600 K": [0.01, 0.1, 0.97, 6.6], "900 K": [0.0072, 0.071, 0.69, 5.4]}, "third": {"300 K": [0.0049, 0.048, 0.41, 2.1], "600 K": [0.0028, 0.027, 0.26, 2.0], "900 K": [0.0021, 0.021, 0.2, 1.7]}}, "fermi_level_below_the_valence_band_top_eV": {"300 K": [-0.11, -0.05, 0.02, 0.12], "600 K": [-0.3, -0.18, -0.05, 0.1], "900 K": [-0.5, -0.32, -0.14, 0.06]}, "conductivity_mass_in_electron_masses": {"300 K": [2.1, 2.1, 2.3, 3.3], "600 K": [3.1, 3.1, 3.2, 4.1], "900 K": [4.2, 4.2, 4.3, 5.2]}, "seebeck_mass_in_electron_masses": {"300 K": [2.2, 2.3, 2.5, 2.6], "600 K": [2.4, 2.4, 2.4, 2.0], "900 K": [2.1, 2.1, 2.1, 1.8]}, "highest_power_factor_over_relaxation_time_1e10_W_per_m_K2_s": {"300 K": 7.5, "600 K": 11, "900 K": 12}, "doping_at_that_power_factor_per_cm3": {"300 K": 4e+20, "600 K": 4e+20, "900 K": 5e+20}, "seebeck_coefficient_at_that_power_factor_microvolt_per_K": {"300 K": 141, "600 K": 183, "900 K": 192}, "gap_of_these_bands_eV": 3.04}, "ground_state": {"method": "r²SCAN+rVV10", "program": "dft", "energy_above_hull_meV_per_atom": 14, "magnetic_order": "none"}, "notes_on_the_results": {"notes": ["The bands have a gap of 3.04 eV, against a gap of 3.27 eV without spin–orbit coupling.", "Within 0.3 eV of their top, the valence bands have maxima at Γ (one valley), at Γ (one valley, 0.17 eV lower), at the zone-boundary point k = (0, 1, 0.5) (one valley, in one spin–orbit branch, 0.27 eV lower) and at the zone-boundary point k = (0, 0, 0.5) (one valley, in one spin–orbit branch, 0.28 eV lower). Here k is in the reciprocal axes of the conventional cell. Valleys with a barrier of under 15 meV between them count as one. Where the coupling parts the spins, a valley that is named for a point may lie beside it. Where two bands cross, the interpolation can make the crossing look like a valley.", "The sums count the calculated bands' states within 1.2 eV of the band edges, with BoltzTraP2's limit on the Fermi function's argument (fd._FD_XMAX) set to 60. For the second set, our script finds the mean squared velocity at each energy in bins of 0.005 meV, on up to eight randomly shifted k-meshes.", "BoltzTraP2 interpolated the bands from 503 k-points that symmetry leaves distinct, and misses further points near the edges by about 2 meV. The crystal's lattice planes lie up to 8.1 Å apart, so each k-point near a band edge was put on a line of 16 across the zone, at right angles to those planes. As a check, the sums were repeated with lines of half as many, and with a Fourier series that is smoother from one line to the next, each time with other random shifts. That changes the given tables of Seebeck coefficients and conductivities by 1% or less, with a coefficient's size taken as at least 86 μV/K and at most 500."]}, "run_times": {"this_property": ["r²SCAN single point (28 atoms, 3×3×3 k-mesh): 30 s on 4 vCPUs (AMD EPYC).", "r²SCAN single point (28 atoms, 80 k-points): 19 s on 16 vCPUs (AMD EPYC).", "r²SCAN single point with band energies, 2 runs (28 atoms, 3×3×3 k-mesh): 18 s (bands at 30 k-points) and 29 s (bands at 75 k-points) on 16 vCPUs (AMD EPYC).", "r²SCAN+SOC single point with band energies, 3 runs (28 atoms, 3×3×3 k-mesh): from 38 s (bands at 27 k-points) to 8.0 min (bands at 120 k-points) on 16 vCPUs, summing to 9.6 min.", "r²SCAN+SOC single point with band energies, 2 runs (28 atoms, 3×3×3 k-mesh, bands at 158 k-points): 5.9 to 7.8 min each on 16 vCPUs (Intel Xeon).", "BoltzTraP2, band interpolation and Boltzmann transport, 3 runs (28 atoms, 22 bands): from 11 s (377 irreducible k-points) to 14 s (503 irreducible k-points) on 4 vCPUs (Intel Xeon), summing to 37 s.", "BoltzTraP2, band interpolation and search for valleys (28 atoms, 22 bands, 193 irreducible k-points): 3 s on 4 vCPUs (AMD EPYC).", "Together these used 6.6 vCPU-hours."]}}